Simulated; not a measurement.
{"material": "amorphous SiO₂/largely crystalline HfO₂ with an oxide layer of 50% Al and 50% Ra", "family": "dipole layers between amorphous silica and largely crystalline hafnia", "design": {"dopant": "Ra", "codopant": "Al", "share": 50}, "added_cations_1e14_per_cm2": {"Al": 3.63, "Ra": 3.63}, "method": "Learned potentials made this structure. NEP89 quenched the two films, and PET-MAD relaxed them, and then, with every mass set to 25 u, melted the middle of the stack at 5000 K, held it at 3200 K for 4.5 ps, cooled it to 1400 K in 9 ps and then to 100 K, and relaxed it. r²SCAN at 500 eV (PAW, Γ point, dipole correction) then relaxed it for up to 12 steps, towards 0.12 eV/Å. Atoms tagged 0 stayed where the potentials put them, and those tagged 2 moved as one body. The undoped stacks' and crystalline oxides' values were calculated beforehand in the DFT code, with the same PAW files. A threshold shift is the vacuum step of a blank, which is the same stack with a layer of HfO₂, less this stack's.", "check_against_measurements": "This method missed its check: for six elements, differences between mean shifts were 0.32 V off, where 0.25 was allowed and predicting no change gives 0.44. That supports a large change's direction, and not its size. The other quantities are unchecked. Measured with Al alone, in other stacks: +40 mV for each 10¹⁴/cm² (Suarez-Segovia et al., IEEE Electron Device Letters), and +0.12 V for 0.56 nm of its oxide (Zheng et al., IEEE Transactions on Electron Devices, 2022). No measured shift was compared for Ra.", "limits": "There is no silicon channel, gate metal or fixed charge, and the layer was put at the interface by hand. The potentials have no explicit long-range electrostatics. PET-MAD's energies favour large dipoles more than r²SCAN's do, so it probably exaggerates differences between layers. The slab's free faces can set its gap. The melt's height is fixed by an assumed volume for each oxide, which the added thickness mostly repeats.", "note": "This is one small glass. Its step scatters from glass to glass by 0.6 to 1.2 V, depending on the layer, so only the mean of many is a prediction. A state's shares are as the DFT code divides it among the atoms, and another division would give other shares.", "zero_of_the_shifts": "The blank only adds HfO₂ to HfO₂, which should shift nothing, yet its vacuum step lies 0.26 ± 0.05 V from that of the stack with no layer, for an unknown cause. So the zero of these shifts is unsure by about that much, and those from the blank were mostly more negative than the measured ones.", "threshold_shift_of_all_cells_V": {"mean": -0.494, "standard_error": 0.077, "cells": 127, "mean_from_the_stack_with_no_layer": -0.227}, "r2SCAN": {"vacuum_step_hafnia_less_silica_eV": -2.42, "slab_gap_eV": 2.947, "highest_filled_state_shares": {"O": 0.95, "Si": 0.04, "Hf": 0.0, "Ra": 0.01, "Al": 0.0}, "lowest_empty_state_shares": {"O": 0.39, "Si": 0.0, "Hf": 0.61, "Ra": 0.0, "Al": 0.0}, "threshold_shift_V": 0.835, "largest_force_left_eV_per_angstrom": 0.095, "dopants": {"Al": {"effective_coordination_number": 4.15, "oxygen_bond_angstrom": 1.795, "share_of_its_oxygens_on_Si": 0.43, "share_of_its_oxygens_on_Hf": 0.43}, "Ra": {"effective_coordination_number": 5.39, "oxygen_bond_angstrom": 2.793, "share_of_its_oxygens_on_Si": 0.43, "share_of_its_oxygens_on_Hf": 0.52}}, "Si_O_Si_bridges": 44, "oxygens_on_one_Si": 8, "O_O_bonds": 0}, "structure_from_the_learned_potentials": {"cell_angstrom": [10.5, 10.5, 29.0], "elements": "O O Si O O O O Si O O O Si O O O Si O Si Si O O O O O O O Si O Si Si O O O Si O O Si O Si O Si O O O O Si O O Si O Si O O O O Si O O Si O O Si Si O O Si Si O Si Si O O O Hf O Hf O Hf Hf Hf Hf Hf O O O O O Hf O O O O O O O Hf O Hf O Hf O Hf O O Hf O Hf O Hf O O O Hf O O O O Hf O O O O O Hf O Hf Hf O O O Hf O Hf O O O O Hf O Hf O O O O Ra O O Al Al O Ra O O Al O Ra O O O O Ra Al", "tags": "011101100111100111110100110110010101000001100110000011000111101100001101111222121222221211121211222122211122121111222122121211211211111122222121111111111111111111", "positions_angstrom": [[8.967, 6.445, 8.111], [0.507, 7.048, 13.325], [2.866, 4.147, 11.612], [5.081, 6.686, 9.706], [9.405, 0.626, 7.997], [7.58, 5.404, 12.03], [9.453, 4.998, 10.307], [9.169, 3.607, 6.242], [5.308, 5.463, 5.283], [8.462, 2.983, 11.528], [8.418, 7.786, 12.904], [7.464, 7.014, 11.786], [3.466, 7.64, 11.47], [7.286, 8.563, 7.875], [1.901, 3.538, 7.524], [1.576, 9.829, 13.496], [9.904, 8.078, 15.27], [2.076, 4.375, 8.872], [8.798, 0.016, 9.37], [2.802, 9.53, 9.657], [4.008, 9.13, 7.364], [3.675, 4.679, 8.952], [6.119, 5.39, 7.716], [0.86, 5.498, 8.784], [5.01, 9.822, 11.005], [8.502, 1.125, 13.235], [3.455, 10.267, 8.359], [9.46, 0.688, 10.668], [3.496, 9.224, 11.089], [6.698, 5.622, 6.164], [3.082, 10.198, 5.202], [0.006, 9.558, 13.121], [2.336, 0.606, 7.535], [9.868, 8.123, 13.602], [7.866, 4.524, 5.817], [1.919, 5.174, 12.319], [9.377, 0.523, 6.37], [7.292, 7.122, 5.808], [1.704, 3.716, 5.921], [3.676, 7.601, 5.068], [1.979, 0.696, 5.94], [2.602, 9.9, 12.267], [5.89, 7.164, 12.163], [3.804, 6.419, 7.248], [4.608, 0.813, 8.882], [1.551, 2.358, 13.246], [7.177, 0.137, 9.544], [8.884, 2.026, 5.918], [8.414, 7.812, 8.785], [9.402, 3.874, 7.827], [4.685, 5.792, 8.439], [0.396, 0.261, 5.793], [2.052, 3.603, 10.295], [1.324, 3.527, 14.332], [2.661, 4.949, 5.358], [9.754, 5.168, 8.732], [0.123, 4.007, 5.56], [9.72, 4.702, 13.121], [9.299, 1.639, 11.958], [4.301, 4.99, 11.585], [7.777, 7.388, 10.26], [7.172, 8.71, 6.241], [8.911, 4.512, 11.744], [5.763, 1.858, 11.019], [8.358, 9.813, 5.872], [4.127, 9.036, 5.747], [3.829, 6.07, 5.665], [2.122, 2.226, 5.364], [4.659, 6.572, 11.27], [5.688, 0.584, 10.115], [5.762, 9.239, 5.575], [9.407, 8.987, 9.247], [7.39, 7.051, 19.99], [7.268, 3.308, 18.467], [6.286, 10.283, 17.964], [3.85, 9.468, 22.397], [0.348, 5.586, 23.877], [2.097, 1.631, 23.501], [3.54, 8.544, 18.316], [7.345, 4.224, 22.407], [5.555, 6.114, 19.825], [2.098, 6.883, 23.505], [9.088, 5.634, 21.926], [7.35, 8.031, 23.932], [9.086, 0.383, 21.914], [0.348, 8.029, 23.928], [0.419, 7.036, 19.889], [0.347, 4.22, 22.403], [0.317, 9.716, 20.264], [4.266, 9.034, 16.591], [7.354, 1.803, 20.064], [5.601, 8.353, 22.116], [1.236, 5.737, 15.383], [2.097, 5.633, 21.922], [0.315, 1.763, 19.976], [0.221, 8.521, 18.529], [7.345, 2.778, 23.93], [7.347, 9.47, 22.398], [9.094, 3.107, 22.114], [9.049, 5.897, 19.81], [9.097, 8.353, 22.113], [0.346, 9.468, 22.399], [7.342, 0.336, 23.872], [3.801, 4.533, 20.209], [7.426, 8.502, 18.461], [7.372, 9.747, 20.24], [9.093, 1.633, 23.5], [5.596, 3.107, 22.116], [1.983, 0.611, 19.853], [5.599, 5.635, 21.924], [3.898, 10.009, 19.969], [5.878, 0.462, 15.221], [0.178, 3.25, 18.558], [5.63, 4.899, 18.241], [3.849, 0.334, 23.87], [2.099, 3.104, 22.111], [0.348, 2.777, 23.923], [9.054, 0.666, 19.814], [5.595, 0.384, 21.912], [3.848, 8.028, 23.928], [9.11, 4.596, 18.272], [2.098, 8.354, 22.113], [0.294, 4.485, 20.297], [5.599, 6.882, 23.51], [5.356, 2.27, 18.591], [3.914, 3.662, 18.277], [5.596, 1.629, 23.5], [7.091, 8.309, 16.449], [5.477, 7.832, 18.684], [0.34, 0.336, 23.87], [5.797, 0.593, 19.728], [9.006, 2.065, 18.291], [1.974, 5.722, 19.863], [9.11, 7.274, 18.143], [1.657, 7.678, 17.302], [1.906, 9.925, 18.246], [7.344, 5.587, 23.888], [9.096, 6.884, 23.509], [3.844, 2.776, 23.93], [3.848, 4.22, 22.404], [2.095, 0.381, 21.918], [2.683, 2.106, 18.791], [3.848, 5.586, 23.879], [3.458, 7.02, 19.666], [3.264, 0.921, 16.107], [2.983, 2.752, 12.524], [1.644, 0.914, 14.039], [0.811, 5.311, 13.598], [1.167, 7.541, 15.538], [0.334, 2.15, 12.24], [8.116, 5.812, 15.752], [0.639, 2.886, 16.69], [7.347, 4.557, 20.231], [5.914, 9.605, 16.273], [1.897, 4.668, 18.145], [6.062, 2.354, 13.303], [3.442, 3.626, 16.332], [2.002, 8.936, 14.768], [7.373, 3.334, 16.51], [9.162, 9.845, 18.23], [8.866, 1.101, 15.766], [1.751, 4.122, 16.047]]}, "structure_after_r2SCAN": {"cell_angstrom": [10.5, 10.5, 29.0], "elements": "O O Si O O O O Si O O O Si O O O Si O Si Si O O O O O O O Si O Si Si O O O Si O O Si O Si O Si O O O O Si O O Si O Si O O O O Si O O Si O O Si Si O O Si Si O Si Si O O O Hf O Hf O Hf Hf Hf Hf Hf O O O O O Hf O O O O O O O Hf O Hf O Hf O Hf O O Hf O Hf O Hf O O O Hf O O O O Hf O O O O O Hf O Hf Hf O O O Hf O Hf O O O O Hf O Hf O O O O Ra O O Al Al O Ra O O Al O Ra O O O O Ra Al", "tags": "011101100111100111110100110110010101000001100110000011000111101100001101111222121222221211121211222122211122121111222122121211211211111122222121111111111111111111", "positions_angstrom": [[8.967, 6.445, 8.111], [0.367, 7.09, 13.305], [2.772, 4.195, 11.641], [5.039, 6.697, 9.708], [9.405, 0.626, 7.997], [7.46, 5.429, 11.966], [9.426, 5.011, 10.305], [9.169, 3.607, 6.242], [5.308, 5.463, 5.283], [8.334, 3.017, 11.504], [8.288, 7.83, 12.861], [7.357, 7.041, 11.742], [3.364, 7.639, 11.433], [7.286, 8.563, 7.875], [1.901, 3.538, 7.524], [1.471, 9.87, 13.438], [9.713, 8.195, 15.193], [2.077, 4.38, 8.868], [8.774, 0.02, 9.368], [2.754, 9.544, 9.636], [4.008, 9.13, 7.364], [3.676, 4.671, 8.947], [6.119, 5.39, 7.716], [0.86, 5.498, 8.784], [4.965, 9.776, 10.97], [8.424, 1.16, 13.228], [3.455, 10.267, 8.359], [9.4, 0.727, 10.663], [3.437, 9.229, 11.068], [6.698, 5.622, 6.164], [3.082, 10.198, 5.202], [-0.079, 9.587, 12.996], [2.336, 0.606, 7.535], [9.742, 8.193, 13.522], [7.866, 4.524, 5.817], [1.82, 5.225, 12.341], [9.377, 0.523, 6.37], [7.292, 7.122, 5.808], [1.704, 3.716, 5.921], [3.676, 7.601, 5.068], [1.979, 0.696, 5.94], [2.55, 9.905, 12.252], [5.794, 7.207, 12.15], [3.804, 6.419, 7.248], [4.608, 0.813, 8.882], [1.418, 2.406, 13.223], [7.153, 0.102, 9.537], [8.884, 2.026, 5.918], [8.414, 7.812, 8.785], [9.402, 3.874, 7.827], [4.685, 5.792, 8.439], [0.396, 0.261, 5.793], [2.017, 3.638, 10.304], [1.182, 3.572, 14.319], [2.661, 4.949, 5.358], [9.754, 5.168, 8.732], [0.123, 4.007, 5.56], [9.57, 4.747, 13.108], [9.191, 1.683, 11.945], [4.215, 5.02, 11.615], [7.716, 7.397, 10.229], [7.172, 8.71, 6.241], [8.798, 4.536, 11.71], [5.741, 1.815, 11.032], [8.358, 9.813, 5.872], [4.127, 9.036, 5.747], [3.829, 6.07, 5.665], [2.122, 2.226, 5.364], [4.573, 6.593, 11.259], [5.669, 0.551, 10.121], [5.762, 9.239, 5.575], [9.395, 8.989, 9.268], [7.05, 7.179, 19.967], [6.92, 3.434, 18.375], [5.971, 10.397, 17.934], [3.483, 9.632, 22.369], [-0.018, 5.751, 23.849], [1.73, 1.796, 23.472], [3.186, 8.656, 18.276], [6.979, 4.388, 22.379], [5.208, 6.249, 19.8], [1.732, 7.048, 23.477], [8.722, 5.799, 21.898], [6.984, 8.196, 23.904], [8.719, 0.548, 21.886], [-0.019, 8.194, 23.9], [0.077, 7.169, 19.871], [-0.019, 4.385, 22.374], [-0.04, 9.839, 20.239], [3.958, 9.144, 16.595], [6.994, 1.927, 20.014], [5.234, 8.518, 22.088], [0.969, 5.802, 15.375], [1.73, 5.798, 21.894], [-0.045, 1.878, 19.928], [-0.109, 8.635, 18.498], [6.979, 2.943, 23.902], [6.981, 9.634, 22.369], [8.728, 3.272, 22.086], [8.697, 6.014, 19.766], [8.73, 8.518, 22.085], [-0.02, 9.633, 22.371], [6.976, 0.501, 23.844], [3.441, 4.677, 20.214], [7.087, 8.618, 18.432], [7.018, 9.879, 20.223], [8.727, 1.798, 23.472], [5.23, 3.272, 22.088], [1.633, 0.735, 19.808], [5.233, 5.8, 21.896], [3.54, 10.144, 19.96], [5.635, 0.525, 15.192], [-0.179, 3.367, 18.509], [5.28, 5.034, 18.238], [3.483, 0.498, 23.842], [1.733, 3.269, 22.083], [-0.018, 2.942, 23.895], [8.694, 0.8, 19.761], [5.228, 0.549, 21.884], [3.482, 8.193, 23.9], [8.755, 4.724, 18.23], [1.732, 8.519, 22.085], [-0.066, 4.617, 20.272], [5.233, 7.047, 23.482], [4.991, 2.374, 18.537], [3.577, 3.796, 18.28], [5.229, 1.794, 23.472], [6.782, 8.415, 16.437], [5.132, 7.954, 18.676], [-0.027, 0.501, 23.842], [5.446, 0.72, 19.674], [8.651, 2.181, 18.243], [1.622, 5.856, 19.826], [8.776, 7.387, 18.129], [1.356, 7.767, 17.286], [1.558, 10.048, 18.211], [6.978, 5.752, 23.86], [8.73, 7.049, 23.481], [3.478, 2.941, 23.902], [3.481, 4.385, 22.376], [1.728, 0.546, 21.889], [2.336, 2.254, 18.822], [3.481, 5.751, 23.851], [3.109, 7.155, 19.656], [3.048, 1.088, 16.089], [2.877, 2.803, 12.554], [1.521, 0.95, 13.978], [0.652, 5.351, 13.57], [0.95, 7.615, 15.484], [0.22, 2.254, 12.193], [7.913, 5.984, 15.698], [0.35, 2.977, 16.68], [6.998, 4.693, 20.215], [5.595, 9.683, 16.238], [1.556, 4.795, 18.136], [5.936, 2.542, 13.282], [3.154, 3.786, 16.355], [1.837, 8.977, 14.732], [6.989, 3.471, 16.456], [8.835, 9.955, 18.204], [8.446, 1.027, 15.759], [1.465, 4.197, 16.026]]}, "run_times": ["melt and quench of 2 cells with the learned potential PET-MAD, 64 runs (162 atoms): 1,942 to 4,843 s each on 4 vCPUs (AMD EPYC, Intel Xeon).", "r²SCAN relaxation, 128 runs (162 atoms): 213 to 3,487 s each on 16 vCPUs (AMD EPYC, Intel Xeon).", "HSE06 single point, 4 runs (162 atoms): 489 to 642 s each on 16 vCPUs (AMD EPYC)."]}